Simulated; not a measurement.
{"subject": "Segregation of Ti to the coincidence interface of Ir(111) with β-Si3N4(0001)", "series": ["Guests at the coincidence interface of Ir(111) with β-Si3N4(0001), in which the guest changes", "Ti at the interfaces of Ir (fcc), in which the other material or the faces that meet changes"], "method": "Plane-wave PAW r²SCAN, at a cutoff of 570 eV, with no spin–orbit coupling, zero-point energy or entropy. The periodic cell has 293 sites and one guest for every 1.60 nm² of the interface, 13.6 Å from its images. Its size is fixed, and its second interface, whose atoms are held, is 10.9 Å away across the Ir. The learned potential PET-MAD proposed forms at the interface from 65 starts. r²SCAN relaxed 7 of those forms, mostly the likeliest to be lowest. The perfect crystal, in a cell of 108 sites, was searched likewise. The starts had the guest both on sites and in holes, and an atom that it replaces goes to the perfect crystal. A guest beside a vacancy wasn't tried, and a large one may lie lower there. Nor was it tried on the sites of the Si3N4 or inside that, where it may lie lower. Relaxations ran to 0.015 eV/Å, looser than the program's default, on 2 k-points with a Gaussian smearing of 0.25 eV. Each energy is a single point on 16 k-points, at a smearing of 0.15 eV, with a search for lower electronic states, extrapolated to no smearing. In those the program solves a few k-points and interpolates to the rest, which isn't its default, and the search's trials take a coarser mesh. The other cells' meshes are about as dense. The other methods are such single points on r²SCAN's lowest structures, scaled to their own volume of Ir: PBEsol (480 eV, lengths × 0.9959) and RPBE (480 eV, lengths × 1.011). Neighbours are an element's atoms up to 1.25 times as far as its nearest. A segregation energy is a form's energy less that of the guest's lowest form in the perfect crystal, so a negative one means that the interface binds it. Whether the guest would dissolve or precipitate isn't tested.", "known_errors": "In our tests on 6 cases at interfaces, twice the area moved the lowest segregation energy by 0.04 eV on average (8% of the mean size, and at most 0.11 eV), and the change in the work of separation by 0.07 eV on average (8% of the mean size, and at most 0.18 eV). Harder searches on other potentials found a form over 0.05 eV lower, in the bulk or at the interface, in none of 20 random cases, and on the faces in 4 of 20. None of those tests had a compound wire or SiO2. ", "lab_check": "Too few measurements could be compared to pass or fail our segregation energies at interfaces. Against the only one, a loosely measured enthalpy at Al's interface with Al₂O₃, r²SCAN bound the guest too weakly, by 57% of the measured size.", "clean_interface": {"method": "r²SCAN", "surface_cells_of_wire_and_partner": [25, 3], "angle_between_their_shortest_lattice_vectors_deg": 30.0, "wire_strain_percent": 0, "partner_principal_strains_percent": [3.2, 3.2], "wire_thickness_A": 10.9, "partner_thickness_A": 12.0, "wire_atoms_in_a_full_layer": 25, "wire_atoms_added_at_the_interface": 0, "wires_outer_layers": [{"atoms": 25, "spacing_from_the_partners_first_layer_A": 2.03}], "pairs_across_the_interface": {"Ir-N": {"shortest_A": 2.04, "within_2.54_A": {"pairs_per_nm2": 9.4, "mean_A": 2.15}}, "Ir-Si": {"shortest_A": 2.26, "within_3.02_A": {"pairs_per_nm2": 13.7, "mean_A": 2.55}}}, "work_of_separation_J_m2": 2.36, "work_of_parting_one_layer_within_the_wire_J_m2": 4.24, "found_by": "learned potentials' searches over translations and the number of the wire's atoms, with the lowest forms relaxed in r²SCAN. The orientation and termination were chosen, and the interface was kept sharp."}, "in_the_perfect_crystal": [{"form": "in place of Ir", "r²SCAN": {"site_without_the_guest": {"neighbours": "12 Ir at a mean 2.72 Å", "Voronoi_volume_A3": 14.2}, "guest_to_neighbours_A": {"Ir": [2.7, 2.7, 2.7, 2.7, 2.7, 2.7, 2.7, 2.71, 2.71, 2.71, 2.71, 2.71]}, "guest_Voronoi_volume_A3": 14.0, "largest_move_of_the_host_A": 0.03, "guest_Bader_charge_e": 1.62}}], "at_the_interface": [{"form": "in place of Ir, 0.9 Å from the plane", "such_places_per_nm2": 0.62, "r²SCAN": {"site_without_the_guest": {"neighbours": "1 N at a mean 2.08 Å, 9 Ir at a mean 2.73 Å and 1 Si at a mean 2.73 Å", "Voronoi_volume_A3": 14.0}, "guest_to_neighbours_A": {"N": [1.93], "Ir": [2.54, 2.66, 2.73, 2.75, 2.83, 2.85, 2.86, 2.92, 2.97]}, "guest_Voronoi_volume_A3": 14.2, "largest_move_of_the_host_A": 0.07, "guest_Bader_charge_e": 1.73, "segregation_energy_eV": -0.7}}, {"form": "in place of Ir, 0.9 Å from the plane", "such_places_per_nm2": 0.62, "r²SCAN": {"site_without_the_guest": {"neighbours": "1 N at a mean 2.13 Å and 9 Ir at a mean 2.76 Å", "Voronoi_volume_A3": 15.1}, "guest_to_neighbours_A": {"N": [1.96], "Ir": [2.67, 2.67, 2.7, 2.71, 2.86, 2.87, 3.0, 3.02, 3.18]}, "guest_Voronoi_volume_A3": 15.4, "largest_move_of_the_host_A": 0.09, "guest_Bader_charge_e": 1.74, "segregation_energy_eV": -0.59}}, {"form": "interstitial, 1.1 Å from the plane, towards the Si3N4", "such_places_per_nm2": 0.62, "r²SCAN": {"nearest_site_of_the_clean_cell_A": 2.29, "guest_to_neighbours_A": {"N": [2.04, 2.22, 2.3], "Ir": [2.33]}, "guest_Voronoi_volume_A3": 13.8, "largest_move_of_the_host_A": 0.79, "guest_Bader_charge_e": 1.79, "segregation_energy_eV": -0.58}}, {"form": "in place of Ir, 0.9 Å from the plane", "such_places_per_nm2": 0.62, "r²SCAN": {"site_without_the_guest": {"neighbours": "1 N at a mean 2.37 Å and 9 Ir at a mean 2.74 Å", "Voronoi_volume_A3": 15.5}, "guest_to_neighbours_A": {"N": [2.17], "Ir": [2.58, 2.68, 2.76, 2.8, 2.82, 2.83, 2.87, 2.93, 2.99]}, "guest_Voronoi_volume_A3": 15.6, "largest_move_of_the_host_A": 0.06, "guest_Bader_charge_e": 1.69, "segregation_energy_eV": -0.53}}, {"form": "in place of Ir, 1.0 Å from the plane", "such_places_per_nm2": 0.62, "r²SCAN": {"site_without_the_guest": {"neighbours": "1 N at a mean 2.06 Å, 9 Ir at a mean 2.73 Å and 1 Si at a mean 2.65 Å", "Voronoi_volume_A3": 13.7}, "guest_to_neighbours_A": {"N": [1.92], "Si": [2.62], "Ir": [2.64, 2.65, 2.67, 2.72, 2.79, 2.85, 2.87, 2.89, 2.93]}, "guest_Voronoi_volume_A3": 13.9, "largest_move_of_the_host_A": 0.05, "guest_Bader_charge_e": 1.72, "segregation_energy_eV": -0.47}}, {"form": "interstitial, 1.3 Å from the plane, towards the Si3N4", "such_places_per_nm2": 0.62, "r²SCAN": {"nearest_site_of_the_clean_cell_A": 2.16, "guest_to_neighbours_A": {"N": [2.04, 2.05, 2.07], "Ir": [2.64, 2.7, 2.81]}, "guest_Voronoi_volume_A3": 13.0, "largest_move_of_the_host_A": 0.58, "guest_Bader_charge_e": 1.8, "segregation_energy_eV": -0.44}}, {"form": "in place of Ir, 0.4 Å from the plane (the roomiest site)", "such_places_per_nm2": 0.62, "r²SCAN": {"site_without_the_guest": {"neighbours": "9 Ir at a mean 2.67 Å, 3 N at a mean 3.32 Å and 2 Si at a mean 3.48 Å", "Voronoi_volume_A3": 16.7}, "guest_off_that_site_A": 0.78, "guest_to_neighbours_A": {"N": [2.25, 2.71], "Ir": [2.56, 2.59, 2.7, 2.73, 2.87, 3.02, 3.19], "Si": [3.01, 3.02, 3.6]}, "guest_Voronoi_volume_A3": 16.5, "largest_move_of_the_host_A": 0.35, "guest_Bader_charge_e": 1.68, "segregation_energy_eV": -0.15}}], "lowest_form": {"segregation_energy_eV": {"r²SCAN": -0.7, "RPBE": -0.65}, "agreement": "The methods agree on the sign. In r²SCAN and RPBE the interface binds the guest. They span 0.05 eV, or 7% of the largest."}, "cohesion": {"method": "The cell is parted between its two materials by 13 Å of vacuum, with a dipole correction, and relaxed. The change in the work of separation is the guest's energy on the faces less that in its lowest form at the interface (Rice and Wang's measure), so a positive one strengthens it and a negative one embrittles it. This is ideal brittle parting, with no plasticity, and it matters only as far as the guest gathers there. r²SCAN relaxed 6 of the potential's forms on the faces. The two materials stay joined at the cell's second interface.", "lab_check": "This sort missed its lab check, of the sign of a guest's effect on adhesion. With the guest in the lowest form that counted on either face, r²SCAN (in some cases r²SCAN+rVV10) had the right sign in 12 of 13 cases where it lowers a measured adhesion, and in 6 of 11 where it raises one (3 of 11 before we found values on oxides' faces unsound, and stopped counting them). With the guest kept on the wire's face those were 9 of 13 and 9 of 11. Most of the measurements are loose, and a bare face can be far more reactive than a real one.", "doubts": ["Some of these results are doubtful; see the notes after them."], "with_the_guest_on_the_face_of_the_wire": {"form": "in place of Ir, 2.1 Å beneath the outermost plane of the face of Ir", "r²SCAN": {"site_without_the_guest": {"neighbours": "12 Ir at a mean 2.71 Å", "Voronoi_volume_A3": 14.0}, "guest_to_neighbours_A": {"Ir": [2.6, 2.61, 2.61, 2.7, 2.7, 2.71, 2.71, 2.71, 2.71, 2.75, 2.76, 2.77]}, "guest_Voronoi_volume_A3": 13.8, "largest_move_of_the_host_A": 0.03, "guest_Bader_charge_e": 1.63, "change_in_work_function_eV": -0.03, "segregation_energy_eV": -0.4}, "change_in_work_of_separation_eV_per_guest": {"r²SCAN": 0.3, "RPBE": 0.3}, "at_this_coverage": {"r²SCAN": {"J_m2": 0.03, "percent_of_the_clean_work": 1.3}}, "agreement": "The methods agree on the sign. In r²SCAN and RPBE it raises the work of separation of the interface. They span 0.00 eV, or 0% of the largest."}, "with_the_guest_on_the_face_of_the_other_material": {"form": "added, 0.1 Å beyond the outermost plane of the face of Si3N4", "r²SCAN": {"guest_to_neighbours_A": {"N": [1.99, 2.01, 2.08], "Si": [2.55, 2.77, 3.12, 3.13]}, "largest_move_of_the_host_A": 1.34, "guest_Bader_charge_e": 1.89, "change_in_work_function_eV": -0.22, "segregation_energy_eV": 1.55}, "change_in_work_of_separation_eV_per_guest": {"r²SCAN": 2.25, "RPBE": 2.02}, "at_this_coverage": {"r²SCAN": {"J_m2": 0.23, "percent_of_the_clean_work": 9.5}}, "agreement": "The methods agree on the sign. In r²SCAN and RPBE it raises the work of this parting, which isn't the easiest. They span 0.23 eV, or 10% of the largest."}, "notes_on_the_results": {"doubts": ["So its faces are metastable, and the value of a guest that disturbs them is unsure by up to about 0.8 eV.", "The bare Si3N4 is rough and soft. "]}}, "structure": {"about": "The lowest form at the interface, relaxed in r²SCAN, in Å, from the guest outwards. The interface is normal to z.", "cell": [[13.593, 0.0, 0.0], [-6.797, 11.772, 0.0], [-0.662, -0.207, 22.904]], "atoms": "Ti 0.00 0.00 0.00; N 0.59 0.17 1.83; Ir -1.33 2.15 -0.29; Ir 1.33 2.27 -0.38; Si 1.51 -1.30 1.77; Ir 1.34 -2.36 -0.35; Ir -1.35 -2.38 -0.21; Ir 2.81 -0.16 -0.32; Ir -2.84 -0.14 -0.22; Ir 1.32 0.67 -2.45; Ir -1.41 0.69 -2.46; Ir -0.05 -1.62 -2.49; Si -2.28 1.50 1.80; Si 0.35 1.22 3.16; N -3.14 0.03 1.81; N 3.22 -0.86 1.80; N -1.35 1.53 3.27; Ir -0.04 3.07 -2.49; N -0.91 -3.52 1.65; Ir -2.76 -1.67 -2.37; N 1.11 -2.15 3.22; Ir 2.67 -1.66 -2.56; N 1.08 2.84 3.08; Si 4.06 0.77 1.72; Ir -0.17 4.54 -0.13; Si -2.68 -3.32 1.74; Ir 4.07 2.22 -0.29; Ir -4.03 2.36 -0.29; N 0.88 0.37 4.61; Ir -0.09 -4.71 -0.20; Si 0.09 -3.55 3.11; Ir 2.66 3.06 -2.53; N -0.97 4.34 1.82; Ir -4.13 -2.50 -0.03; Ir 4.05 0.72 -2.52; Ir -4.08 0.73 -2.47; N -3.51 2.79 1.80; Ir -2.75 3.09 -2.54; Ir 4.17 -2.42 -0.53; Ir 1.31 -4.00 -2.46; Ir -1.41 -4.00 -2.47; Ir -0.05 1.48 -4.68; Ir -1.41 -0.86 -4.69; Ir 1.30 -0.85 -4.72; Si -3.86 -0.86 3.09; Si 1.62 -1.24 4.60; N 3.59 1.57 3.18; N -3.16 -2.48 3.18; Si 4.25 -2.46 1.74; Ir 2.68 4.49 -0.22; Si 2.79 3.12 3.19; Si 0.03 4.26 3.17; Ir 2.73 -4.64 -0.12; Si -2.39 1.44 4.64; Ir -5.45 -0.07 -0.37; N 3.34 -3.94 1.79; Si -2.70 4.45 1.80; Ir -2.82 4.79 -0.44; Ir 5.59 -0.09 -0.26; Ir 2.69 1.49 -4.74; Ir -2.86 -4.87 -0.36; Ir -2.76 1.48 -4.73; N 3.13 4.33 1.95; N -3.40 -0.02 4.58; Ir -0.03 -3.22 -4.73; N 3.40 -1.05 4.52; N -0.92 -3.55 4.57; N 5.69 0.28 1.80; N 1.10 -4.98 3.13; Ir 1.28 5.42 -2.35; Ir -1.38 5.42 -2.55; Si 4.11 0.59 4.57; Si 0.39 1.25 6.03; N -3.14 -5.02 1.77; Si -5.33 2.69 1.75; Ir -5.45 -1.63 -2.55; Ir 1.32 3.86 -4.73; Ir 5.47 -1.59 -2.56; Ir -1.38 3.85 -4.73; Ir 4.03 -4.02 -2.58; Ir 4.03 -0.85 -4.71; Ir -4.14 -4.01 -2.51; Ir -2.75 -3.21 -4.67; Ir -4.09 -0.86 -4.71; Si -2.68 -3.37 4.60; Ir 2.67 -3.21 -4.74; N -1.38 1.42 6.07; N -0.94 4.32 4.63; N -3.44 2.86 4.60; Si 2.85 -4.83 3.15; Si 2.10 5.83 1.81; N -5.64 -1.02 2.99; N 1.10 -2.10 6.03; N 1.11 5.67 3.21; N 5.43 -2.51 3.05; Ir -5.46 3.10 -2.47; N 1.11 2.88 6.03; N -5.76 1.80 3.18; Si 4.44 -2.51 4.54; Ir -0.06 -0.08 -6.90; N 3.41 -3.95 4.58; N 3.36 3.93 4.64; Si 0.07 -3.55 6.02; Si -2.71 4.48 4.63; N -3.22 5.34 3.21; Ir -6.77 2.29 -0.28; N 3.62 1.44 6.02; Si -3.91 -0.88 6.00; Ir 5.38 -4.81 -0.41; Ir 6.83 -2.45 -0.34; N -3.18 -2.50 6.03; Ir -5.51 4.74 -0.20; Ir 4.02 3.84 -4.73; Ir -6.81 0.73 -2.52; Ir -4.19 5.47 -2.51; Ir 5.42 1.50 -4.73; Ir 1.29 2.27 -6.87; Ir -5.47 1.52 -4.69; Ir -4.13 3.87 -4.72; Si 2.88 3.06 6.06; Ir -1.39 2.28 -6.91; N -5.73 4.34 1.83; Ir -1.40 -5.57 -4.68; Si 0.07 4.32 6.04; Si -6.76 0.35 3.08; Ir 1.30 -5.58 -4.75; Si -5.20 2.67 4.61; Ir -1.38 -2.42 -6.90; N 5.87 0.38 4.56; Ir 2.73 -0.10 -6.96; Ir 1.33 -2.45 -6.96; N 0.88 0.38 7.46; N -3.41 -4.99 4.55; Ir -2.74 -0.04 -7.06; Si 1.62 -1.25 7.45; Ir 5.40 -3.21 -4.75; N 1.12 -4.99 6.03; Si -2.38 1.42 7.50; N -3.40 -0.03 7.45; Si 2.89 -4.80 6.02; N 3.39 -1.06 7.42; Si 7.22 -2.62 2.94; Ir 6.76 -4.00 -2.55; N -5.68 -1.06 5.97; N -0.93 -3.53 7.46; Ir 6.77 -0.84 -4.76; Ir -4.10 2.30 -6.88; Ir 4.01 2.28 -6.95; Ir 4.05 -5.58 -4.74; Ir 4.04 -2.38 -6.96; Ir -4.09 -2.39 -6.94; N 1.09 5.78 6.02; Ir -0.02 -4.81 -6.92; Ir -0.06 4.62 -7.07; N 5.44 -2.52 5.97; N -5.69 1.82 6.05; Si 4.11 0.56 7.45; N 7.84 -3.18 1.27; N -5.88 4.29 4.63; Si -2.70 -3.36 7.49; N -0.92 4.33 7.47; N -3.19 5.35 6.06; Ir 2.64 4.64 -6.92; N -3.42 2.86 7.52; Ir -2.74 4.63 -6.91; Si -6.33 5.18 3.18; Ir -5.45 -0.03 -6.89; Ir 5.37 -0.10 -6.96; Ir -2.76 -4.78 -6.87; Ir 2.70 -4.81 -6.89; Si 0.39 1.25 8.89; Si 4.44 -2.50 7.42; Si -6.72 0.37 6.00; Ir -6.83 5.46 -2.44; N 3.40 -3.95 7.45; Ir -8.19 3.07 -2.51; N 3.40 3.91 7.49; Ir 1.34 0.67 -9.00; Si -2.69 4.48 7.50; N -1.38 1.41 8.94; Ir -6.84 3.87 -4.71; N 1.11 -2.11 8.88; Ir -0.04 -1.69 -9.12; Ir 7.97 -4.85 -0.03; Ir -1.31 0.72 -9.26; Ir -8.19 4.62 -0.31; N 1.12 2.88 8.95; N 5.88 0.39 7.44; Si -5.18 2.68 7.49; N 7.68 -3.53 4.44; Si 0.06 -3.53 8.91; N -3.41 -4.98 7.50; N 3.62 1.43 8.88; Ir -2.67 -1.73 -9.17; Si 7.20 -2.68 5.94; Si -3.91 -0.88 8.89; Ir 2.66 -1.65 -9.26; N -3.20 -2.50 8.92; Ir -0.18 3.13 -9.33; Si 2.91 3.05 8.93; Si 0.07 4.31 8.90; Ir 8.12 -3.20 -4.73; Ir -2.75 3.06 -9.06; Ir 2.56 3.09 -9.11; Ir 6.79 -5.57 -4.72; Ir -6.82 2.30 -6.91; Ir -1.41 -4.03 -9.04; Ir 6.77 -2.40 -6.96; Ir 5.42 -4.79 -6.92; Ir -5.45 4.62 -7.05; Ir 1.35 -4.11 -9.12; Ir 4.04 0.73 -9.26; Ir -3.99 0.80 -9.31; N -8.08 5.25 3.25; Si -6.40 5.16 6.04; N 1.11 -4.98 8.94; N 0.90 0.34 10.27; N -5.92 4.29 7.48; Si 2.88 -4.81 8.88; Si 1.67 -1.22 10.30; Si -8.93 5.24 1.78; N -5.67 -1.07 8.91; Ir 4.07 -3.95 -9.02; N 1.12 5.74 8.91; N 5.43 -2.51 8.86; Ir -4.09 -3.99 -9.06; Ir -5.38 -1.55 -9.13; N -5.68 1.83 8.94; Si -2.37 1.46 10.41; Ir 1.35 5.54 -9.18; Ir -1.45 5.50 -9.24; Ir 5.41 -1.65 -9.26; N 3.39 -1.07 10.27; Si 8.40 -5.15 4.57; N -3.46 0.08 10.30; N -3.18 5.35 8.94; N -0.97 -3.43 10.35; Si 4.11 0.51 10.30; Si -6.71 0.38 8.87; Ir -5.51 2.98 -9.23; N -0.98 4.22 10.31; N -0.62 1.65 -11.10; N 7.68 -3.55 7.41; Ir -9.57 5.39 -2.52; Si -2.74 -3.32 10.42; Si 1.13 1.35 -11.17; Ir -6.89 0.72 -9.02; N -3.42 2.86 10.52; Si 4.39 -2.48 10.29; Ir -4.10 5.27 -9.32; N -8.17 5.34 6.07; N 1.91 -1.86 -11.19; N 3.42 -3.92 10.27; Si -9.16 5.34 4.63; N 3.50 3.89 10.36; Si 0.72 -3.10 -11.17; Si -2.72 4.47 10.41; Ir -8.20 4.62 -6.91; Ir 8.10 -4.76 -6.93; Si 7.19 -2.70 8.87; N -2.67 -2.11 -11.24; Si -3.42 -0.58 -11.22; N 1.96 2.96 -11.22; N 5.85 0.39 10.26; Si -5.16 2.66 10.41; Ir 9.46 -5.56 -4.69; Si 0.75 4.32 -11.22; Ir 6.79 -3.96 -9.13; N 4.25 1.50 -11.19; N -3.41 -4.98 10.50; Si -6.40 5.16 8.91; Si 3.76 3.14 -11.16; N 1.78 -4.57 -11.23; N -5.05 1.94 -11.10; Si 8.41 -5.17 7.47; N -5.19 -0.94 -11.24; Si 3.59 -4.49 -11.17; N -5.81 4.30 10.32; Ir -8.24 3.09 -9.11; Ir -6.95 5.39 -9.17; N -2.59 5.62 -11.10; N 1.69 5.73 -11.25; Si -6.18 0.58 -11.17; N 5.99 -2.23 -11.20; Si -9.16 5.36 7.51; N -8.16 5.36 8.94; N 7.62 -3.63 10.32; Si -5.58 5.48 -11.22; Si 7.67 -2.59 -11.19; Ir -9.58 5.44 -9.04; Si 8.41 -5.23 10.41; N -7.28 5.59 -11.23; Si -9.11 5.38 10.44"}, "notes_on_the_results": {"doubts": ["In PBEsol, at the interface, there's no value. Another form or spin state lies over 0.05 eV below r²SCAN's lowest there, in that method."]}, "run_times": ["relaxations with the learned potential PET-MAD, which propose the guest's sites, 3 runs (108 to 293 atoms): 218 to 781 s each on 16 vCPUs (AMD EPYC).", "r²SCAN relaxation, 4 runs (108 to 109 atoms): 135 to 568 s each on 8 vCPUs (AMD EPYC).", "r²SCAN single point, with a search for lower electronic states, in the DFT code (108 atoms): 302 s on 16 vCPUs (AMD EPYC).", "r²SCAN single point, with a search for lower electronic states, in the DFT code, 3 runs (108 to 293 atoms): 42 to 166 s each on one H200.", "PBEsol stresses of the perfect crystal, for its lattice, in the DFT code (1 atoms): 5 s on 16 vCPUs (AMD EPYC).", "PBEsol single point, with a search for lower electronic states, in the DFT code (108 atoms): 157 s on 16 vCPUs (AMD EPYC).", "PBEsol single point, with a search for lower electronic states, in the DFT code, 3 runs (108 to 293 atoms): 21 to 77 s each on one H200.", "RPBE stresses of the perfect crystal, for its lattice, in the DFT code (1 atoms): 5 s on 16 vCPUs (AMD EPYC).", "RPBE single point, with a search for lower electronic states, in the DFT code (108 atoms): 113 s on 16 vCPUs (AMD EPYC).", "RPBE single point, with a search for lower electronic states, in the DFT code, 3 runs (108 to 293 atoms): 22 to 73 s each on one H200.", "r²SCAN relaxation, 2 runs (293 atoms): 17 to 26 s each on one H200.", "r²SCAN relaxation, 10 runs (293 to 294 atoms): 386 to 1,472 s each on 16 vCPUs (AMD EPYC, Intel Xeon).", "r²SCAN single point, with a search for lower electronic states, in the DFT code, 10 runs (293 to 294 atoms): 103 to 273 s each on one H100.", "PBEsol single point, with a search for lower electronic states, in the DFT code, 4 runs (293 to 294 atoms): 55 to 84 s each on one H100.", "RPBE single point, with a search for lower electronic states, in the DFT code, 4 runs (293 to 294 atoms): 47 to 95 s each on one H100.", "r²SCAN relaxation, 11 runs (293 to 294 atoms): 22 to 127 s each on one H100."]}